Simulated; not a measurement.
{"fragment": "Al(C2H5)Cl2", "formula": "AlC2H5Cl2", "face": "η₂-CuAl(001)", "about": "Part of a network of reactions for the thermal atomic layer deposition of CuAl on itself. The slab was cut from the crystal at rev-vdW-DF2's lattice (a = 12.064, b = 4.085, c = 6.914 Å), and is 11.3 Å thick, with its lowest 70% of atoms held and Al and Cu outermost. That cell is monoclinic, with β = 124.9°. In rev-vdW-DF2 it had the lowest surface energy of 43 endings of 6 low-index faces that aren't polar, each in its smallest cell, at chemical potentials midway between those of the film's equilibria with its two neighbouring solids. In rev-vdW-DF2's tests of this slab with Cl, CO and an adatom, a finer k-mesh than the energies' moved an energy of adsorption by up to 0.02 eV (1.6%), a wider cell (where the site was the same) by 0.01 eV (1.1%), and more held layers by 0.05 eV (3.6%), where the percentages are of those energies' mean size. The film is taken to be this form of the crystal, though it may grow in another, or be amorphous.", "method": "Plane-wave PAW DFT. rev-vdW-DF2 made the structures and vibrations, from starts that learned potentials proposed, and r²SCAN+rVV10, optB88-vdW and RPBE are single points on those structures. optB88-vdW is close kin to rev-vdW-DF2, so their agreement shows little, and RPBE has no dispersion, so it binds large fragments too weakly. A star marks what is adsorbed. Each fragment is alone in its cell on a clean face, where a film that grows is crowded and rough. Energies are electronic, with no zero-point energy unless they say so. The slab is Al60Cu55, with its lowest 80 atoms held, in a cell of 1.23 nm² by 30 Å, with a dipole correction. Its k-mesh is 2×2 shifted for structures and 3×3 shifted for energies, which are extrapolated from a Gaussian smearing of 0.2 eV. Each energy had a search for lower electronic states. rev-vdW-DF2's also tested for a magnet, and the other methods have spin only where it found one. Free molecules and solids were relaxed in rev-vdW-DF2 too, in cells and meshes of their own, and each method has one cutoff for them and the slab. Atoms count as bonded within 1.22 times the sum of their covalent radii plus 0.1 Å, and hollows of different stacking aren't told apart. Wavenumbers are with the slab held still, so by the reduced mass the stretch of a bond to one of its atoms is too low, by up to about half where that atom is much the lighter.", "search": "The learned potential PET-MAD relaxed 112 starts, which were made by docking it at random sites. It then tried 96 changes to the lowest. Another learned potential relaxed 144 more starts. DFT relaxed 3 of the proposed structures.", "known_errors": ["Against 9 binding energies of H, O and small molecules on Ru, Rh and Ir, derived from measurements, the mean absolute error was 0.33 eV (29% of the mean size) in rev-vdW-DF2, 0.49 (43%) in r²SCAN+rVV10, 0.33 (29%) in optB88-vdW and 0.29 (25%) in RPBE. In rev-vdW-DF2, all of them were too strong. RPBE's error is mostly that of NH₃ and two alkanes, which it binds too weakly or not at all. In rev-vdW-DF2, 7 differences between them of over 0.2 eV (0.61 on average) were 25% off, and 100% had the right sign. So rev-vdW-DF2 missed our pass mark (0.2 eV and 25%, with differences under 50% off and 85% right in sign). Trends between faces are barely tested. No measured case had a halogen, a precursor or a large ligand, or was on Mo or a compound.", "In all 26 whole reactions that were checked against tabulated enthalpies (of metal halides, carbonyls and RuO₄), all four methods put the way from the gaseous precursor to the film too far uphill, by a mean 1.6 to 1.9 eV a molecule (47% to 57% of the mean size). Their spread doesn't show this error, and how it's shared among the steps is unknown.", "A random 75 early fragments were searched again, about three times as hard and from another seed. In rev-vdW-DF2 that found a state over 0.1 eV lower (3% of a mean formation energy) in 6 of them, by at most 0.8 eV. The larger ones among them had had about 50 to 65 starts on PET-MAD, where later ones have 112."], "first_starts_that_became_something_else_on_PET-MAD": {"AlCl2* + C2H5*": 1, "Al(C2H5)Cl* + Cl*": 1}, "adsorption_energy_eV": {"reaction": "Al(C2H5)Cl2(g) → Al(C2H5)Cl2*", "rev-vdW-DF2": -2.14, "r²SCAN+rVV10": -2.32, "optB88-vdW": -2.22, "RPBE": -1.22, "range": "1.10 eV, 56% of their mean size (0.18 eV without RPBE)", "signs": "agree"}, "formation_energy_eV": {"reaction": "Al(solid) + 2 CH4(g) + 2 HCl(g) → Al(C2H5)Cl2* + 2.5 H2(g)", "rev-vdW-DF2": -2.89, "r²SCAN+rVV10": -2.98, "optB88-vdW": -3.23, "RPBE": -1.72, "range": "1.51 eV, 56% of their mean size (0.34 eV without RPBE)", "signs": "agree"}, "desorption": {"about": "Whole, by detailed balance with an ideal gas, assuming that every collision sticks with no barrier, on 15 sites a nm². It may react sooner. The adsorbate's atoms vibrate harmonically on a rigid slab, with imaginary modes and those under 50 cm⁻¹ raised to that, which understates the entropy of what is loosely bound.", "°C": [200, 300, 400], "rev-vdW-DF2_zero_point_change_on_adsorbing_eV": 0.01, "free_energy_of_adsorption_at_10_Pa_eV": {"rev-vdW-DF2": [-0.77, -0.49, -0.22], "r²SCAN+rVV10": [-0.95, -0.67, -0.4], "optB88-vdW": [-0.85, -0.57, -0.3], "RPBE": [0.15, 0.42, 0.69]}, "log10_rate_constant_per_s": {"rev-vdW-DF2": [-4.3, -0.5, 2.1], "r²SCAN+rVV10": [-6.2, -2.1, 0.8], "optB88-vdW": [-5.2, -1.2, 1.5], "RPBE": [5.4, 7.5, 9.0], "range": [11.6, 9.6, 8.2], "range_without_RPBE": [1.9, 1.6, 1.3]}}, "in_rev-vdW-DF2": {"bonded": "Al to 2 Al and 1 Cu; Cl to 1 Al (×2)", "bonds_to_the_slab_Å": {"Al1–Cu(s)": [2.37], "Al1–Al(s)": [3.04, 3.04], "Cl9–Al(s)": [2.37], "Cl10–Al(s)": [2.38]}, "own_bonds_Å": {"Al1–C2": 1.97, "C2–C5": 1.54, "Al1–Cl9": 2.35, "Al1–Cl10": 2.34}, "bader_charge_e": -0.39, "bader_charges_e": {"Al1": 2.06, "C2": -0.65, "C5": 0.03, "Cl9": -0.88, "Cl10": -0.88}, "work_function_eV": {"clean": 4.09, "with_it": 4.2}, "d_band_centre_of_the_bonded_atoms_when_clean_eV": -3.45, "largest_move_of_a_slab_atom_Å": 0.18, "wavenumbers_cm-1": "41 58 63 74 91 115 126 167 179 206 227 252 304 334 599 614 897 928 977 1161 1209 1358 1393 1441 1452 2902 2921 2952 2967 2979", "poses_and_their_eV_above_it_on_the_structures_mesh": [["Al to 2 Al and 1 Cu; Cl to 1 Al (×2)", 0.0], ["Al to 2 Al and 1 Cu; Cl to 1 Al (×2)", 0.04], ["Al to 2 Al and 1 Cu; Cl to 1 Al (×2)", 0.09]], "structure_Å": "Al1 0.00 0.00 2.23; C2 -0.52 -1.09 3.79; H3 -1.62 -1.04 3.89; H4 -0.11 -0.63 4.70; C5 -0.06 -2.55 3.65; H6 1.04 -2.62 3.57; H7 -0.49 -3.03 2.76; H8 -0.36 -3.16 4.52; Cl9 2.31 0.40 2.43; Cl10 -0.78 2.19 2.46; Cu(s) -0.29 -0.49 -0.07; Al(s) -1.29 1.80 0.16; Al(s) 2.20 -0.26 0.16"}, "run_times": ["a search for a fragment's poses with the learned potential PET-MAD (125 atoms): 1,154 s on 16 vCPUs (AMD EPYC).", "relaxations with a learned potential, and not DFT (125 atoms): 12 s on one shared H100.", "rev-vdW-DF2 relaxation of a slab, 4 runs (115 to 125 atoms): 107 to 278 s each on 16 vCPUs (AMD EPYC, Intel Xeon).", "rev-vdW-DF2 single point on a slab, with a search for lower electronic states, 3 runs (115 to 125 atoms): 36 to 614 s each on 16 vCPUs (AMD EPYC).", "r²SCAN+rVV10 single point on a slab, with a search for lower electronic states, 2 runs (115 to 125 atoms): 228 to 447 s each on 16 vCPUs (AMD EPYC, Intel Xeon).", "optB88-vdW single point on a slab, with a search for lower electronic states, 2 runs (115 to 125 atoms): 88 to 135 s each on 16 vCPUs (AMD EPYC, Intel Xeon).", "RPBE single point on a slab, with a search for lower electronic states, 2 runs (115 to 125 atoms): 71 to 85 s each on 16 vCPUs (AMD EPYC).", "rev-vdW-DF2 force constants of an adsorbate by finite differences in the DFT code, 2 runs (125 atoms): 921 to 2,234 s each on 16 vCPUs (AMD EPYC, Intel Xeon)."]}